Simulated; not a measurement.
{"series": "Gases through graphene with a ten-atom hole (two fused rings) whose 8 rim atoms each carry one H", "what_changes": "the gas", "about": "These values are gathered from the members' own records, and the series may have further members that aren't given here. A pair of members is compared in the methods that have both. The methods disagree on it if two put it in opposite orders, each by more than any stated margin, and it's otherwise too close to tell if one is within that margin. Signs are counted likewise. A percentage is null where the mean size is within the margin. Agreement between methods doesn't show that they're right.", "quantities": [{"quantity": "the highest saddle on the lowest way through that was found, over the free gas and the empty sheet (negative where it's no barrier to a molecule that comes from the gas), in eV", "methods_and_checks": ["Plane-wave PAW DFT in VASP 6.6.1, on a neutral, free-standing sheet. r²SCAN+rVV10 (in TaS₂ and NbS₂, rev-vdW-DF2) relaxed the minima and paths, which the learned potential PET-MAD-S 1.6 proposed, and the other functionals are single points at its structures. Energies are static, with no zero-point terms. This kind missed four of its five marks against measurements, in r²SCAN+rVV10, one of them only for want of two rates. The barriers out of bilayer silica's cage for Ar, Kr and Xe are 1% under, 11% over and 22% over those that we infer from release temperatures on Ru (Zhong et al., Adv. Funct. Mater. 29, 1806583), so their rise from Ar to Xe is 57% too steep. Ten wells on graphene are 19% deeper in all than values scaled from graphite's, and neon's twice as deep. Three wells' heights are within 4%. Of twelve measured limits on rates through perfect sheets, ten are met, and for two we have no rate. We found no measured barrier for a known vacancy, boundary or hole, so those are unchecked. The search can miss a lower path or minimum. Eight random cases were searched again, harder and from another seed: seven gave the same within 2 meV, and one a top 16% higher. In cells 1.8 times as large, three cases on graphene and h-BN had tops and wells within 7%. The other functionals are at the main one's lattice constant, so part of their spread is strain. In graphene and h-BN, RPBE gains about 0.8 eV for each Å by which the sheet's bonds lengthen in all, which can be most of a low barrier, and rev-vdW-DF2 a third of that. On the chalcogenides that turns the relaxations' noise into up to 0.01 eV, or all of helium's well. "], "members": [{"member": "H₂", "note": "At the top the sheet's bonds are 0.17 Å longer in all than when it is empty. By a fit across our cases, that alone lowers RPBE+D3(0)'s value by about 0.1 eV, as the sheet isn't at its own lattice constant, so the spread here isn't that of the fully relaxed methods.", "r²SCAN+rVV10": 0.064, "HSE06+D3(BJ)": 0.074, "rev-vdW-DF2": 0.03, "RPBE+D3(0)": -0.099}, {"member": "He", "r²SCAN+rVV10": 0.084, "HSE06+D3(BJ)": 0.058, "rev-vdW-DF2": 0.094, "RPBE+D3(0)": 0.06}, {"member": "CH₄", "note": "At the top the sheet's bonds are 0.50 Å longer in all than when it is empty. By a fit across our cases, that alone lowers RPBE+D3(0)'s value by about 0.4 eV, as the sheet isn't at its own lattice constant, so the spread here isn't that of the fully relaxed methods.", "r²SCAN+rVV10": 0.43, "HSE06+D3(BJ)": 0.55, "rev-vdW-DF2": 0.36, "RPBE+D3(0)": 0.09}, {"member": "NH₃", "note": "At the top the sheet's bonds are 0.40 Å longer in all than when it is empty. By a fit across our cases, that alone lowers RPBE+D3(0)'s value by about 0.3 eV, as the sheet isn't at its own lattice constant, so the spread here isn't that of the fully relaxed methods.", "r²SCAN+rVV10": 0.083, "HSE06+D3(BJ)": 0.205, "rev-vdW-DF2": 0.062, "RPBE+D3(0)": -0.14}, {"member": "H₂O", "note": "In r²SCAN+rVV10 the top lies under the free gas, so it's a barrier only to a molecule that has settled in a well. At the top the sheet's bonds are 0.17 Å longer in all than when it is empty. By a fit across our cases, that alone lowers RPBE+D3(0)'s value by about 0.1 eV, as the sheet isn't at its own lattice constant, so the spread here isn't that of the fully relaxed methods.", "r²SCAN+rVV10": -0.089, "HSE06+D3(BJ)": 0.008, "rev-vdW-DF2": -0.052, "RPBE+D3(0)": -0.138}, {"member": "HF", "note": "In r²SCAN+rVV10 the top lies under the free gas, so it's a barrier only to a molecule that has settled in a well. At the top the sheet's bonds are 0.16 Å longer in all than when it is empty. By a fit across our cases, that alone lowers RPBE+D3(0)'s value by about 0.1 eV, as the sheet isn't at its own lattice constant, so the spread here isn't that of the fully relaxed methods.", "r²SCAN+rVV10": -0.027, "HSE06+D3(BJ)": 0.08, "rev-vdW-DF2": -0.01, "RPBE+D3(0)": -0.081}, {"member": "Ne", "note": "At the top the sheet's bonds are 0.18 Å longer in all than when it is empty. By a fit across our cases, that alone lowers RPBE+D3(0)'s value by about 0.1 eV, as the sheet isn't at its own lattice constant, so the spread here isn't that of the fully relaxed methods.", "r²SCAN+rVV10": 0.036, "HSE06+D3(BJ)": 0.135, "rev-vdW-DF2": 0.049, "RPBE+D3(0)": -0.05}, {"member": "CO", "note": "At the top the sheet's bonds are 0.36 Å longer in all than when it is empty. By a fit across our cases, that alone lowers RPBE+D3(0)'s value by about 0.3 eV, as the sheet isn't at its own lattice constant, so the spread here isn't that of the fully relaxed methods.", "r²SCAN+rVV10": 0.205, "HSE06+D3(BJ)": 0.318, "rev-vdW-DF2": 0.173, "RPBE+D3(0)": -0.044}, {"member": "N₂", "note": "At the top the sheet's bonds are 0.37 Å longer in all than when it is empty. By a fit across our cases, that alone lowers RPBE+D3(0)'s value by about 0.3 eV, as the sheet isn't at its own lattice constant, so the spread here isn't that of the fully relaxed methods.", "r²SCAN+rVV10": 0.237, "HSE06+D3(BJ)": 0.352, "rev-vdW-DF2": 0.194, "RPBE+D3(0)": -0.012}, {"member": "NO", "note": "No well is given, as the one that was found proved unreliable. Another proposed path gave no reliable top, and could be lower. At the top the sheet's bonds are 0.37 Å longer in all than when it is empty. By a fit across our cases, that alone lowers RPBE+D3(0)'s value by about 0.3 eV, as the sheet isn't at its own lattice constant, so the spread here isn't that of the fully relaxed methods.", "r²SCAN+rVV10": 0.062, "HSE06+D3(BJ)": 0.312, "rev-vdW-DF2": -0.008, "RPBE+D3(0)": -0.141}, {"member": "O₂", "note": "No well is given, as the one that was found proved unreliable. 1 of the proposed minima didn't relax in DFT, and could be lower. At the top the sheet's bonds are 0.26 Å longer in all than when it is empty. By a fit across our cases, that alone lowers RPBE+D3(0)'s value by about 0.2 eV, as the sheet isn't at its own lattice constant, so the spread here isn't that of the fully relaxed methods.", "r²SCAN+rVV10": 0.002, "HSE06+D3(BJ)": 0.248, "rev-vdW-DF2": -0.1, "RPBE+D3(0)": -0.211}, {"member": "H₂S", "note": "Another proposed path gave no reliable top, and could be lower. At the top the sheet's bonds are 0.54 Å longer in all than when it is empty. By a fit across our cases, that alone lowers RPBE+D3(0)'s value by about 0.4 eV, as the sheet isn't at its own lattice constant, so the spread here isn't that of the fully relaxed methods.", "r²SCAN+rVV10": 0.35, "HSE06+D3(BJ)": 0.44, "rev-vdW-DF2": 0.27, "RPBE+D3(0)": 0.0}, {"member": "HCl", "note": "At the top the sheet's bonds are 0.47 Å longer in all than when it is empty. By a fit across our cases, that alone lowers RPBE+D3(0)'s value by about 0.4 eV, as the sheet isn't at its own lattice constant, so the spread here isn't that of the fully relaxed methods.", "r²SCAN+rVV10": 0.189, "HSE06+D3(BJ)": 0.3, "rev-vdW-DF2": 0.125, "RPBE+D3(0)": -0.109}, {"member": "Ar", "note": "At the top the sheet's bonds are 0.41 Å longer in all than when it is empty. By a fit across our cases, that alone lowers RPBE+D3(0)'s value by about 0.3 eV, as the sheet isn't at its own lattice constant, so the spread here isn't that of the fully relaxed methods.", "r²SCAN+rVV10": 0.273, "HSE06+D3(BJ)": 0.397, "rev-vdW-DF2": 0.214, "RPBE+D3(0)": 0.03}, {"member": "Cl₂", "note": "There is no barrier to give, as the learned potential found no way on which the gas came through whole and left the sheet's atoms in their places. DFT didn't test that. The search met a minimum in which the gas has broken, 1.12 eV under the free gas in r²SCAN+rVV10, which includes any change in the sheet's own form. In it, Cl has no bond to the sheet. The barrier to that wasn't calculated."}, {"member": "Kr", "note": "At the top the sheet's bonds are 0.51 Å longer in all than when it is empty. By a fit across our cases, that alone lowers RPBE+D3(0)'s value by about 0.4 eV, as the sheet isn't at its own lattice constant, so the spread here isn't that of the fully relaxed methods.", "r²SCAN+rVV10": 0.43, "HSE06+D3(BJ)": 0.54, "rev-vdW-DF2": 0.34, "RPBE+D3(0)": 0.11}, {"member": "Xe", "note": "At the top the sheet's bonds are 0.64 Å longer in all than when it is empty. By a fit across our cases, that alone lowers RPBE+D3(0)'s value by about 0.5 eV, as the sheet isn't at its own lattice constant, so the spread here isn't that of the fully relaxed methods.", "r²SCAN+rVV10": 0.73, "HSE06+D3(BJ)": 0.81, "rev-vdW-DF2": 0.59, "RPBE+D3(0)": 0.32}], "agreement": {"margin": 0.05, "all methods": {"on_each_member's_sign": {"agree": 4, "disagree": 6, "too_close_to_tell": 6}, "on_each_pair's_order": {"agree": 66, "disagree": 18, "too_close_to_tell": 36}}, "HSE06+D3(BJ) against r²SCAN+rVV10": {"on_each_member's_sign": {"agree": 12, "disagree": 0, "too_close_to_tell": 4}, "on_each_pair's_order": {"agree": 93, "disagree": 2, "too_close_to_tell": 25}, "mean_difference": 0.111, "mean_absolute_difference_as_percent_of_the_mean_size": 55.3, "mean_absolute_difference_in_changes_between_members_as_percent_of_their_mean_size": 28.8}, "rev-vdW-DF2 against r²SCAN+rVV10": {"on_each_member's_sign": {"agree": 11, "disagree": 0, "too_close_to_tell": 5}, "on_each_pair's_order": {"agree": 96, "disagree": 0, "too_close_to_tell": 24}, "mean_difference": -0.0455, "mean_absolute_difference_as_percent_of_the_mean_size": 26.8, "mean_absolute_difference_in_changes_between_members_as_percent_of_their_mean_size": 23.7}, "RPBE+D3(0) against r²SCAN+rVV10": {"on_each_member's_sign": {"agree": 5, "disagree": 4, "too_close_to_tell": 7}, "on_each_pair's_order": {"agree": 75, "disagree": 8, "too_close_to_tell": 37}, "mean_difference": -0.217, "mean_absolute_difference_as_percent_of_the_mean_size": 105.6, "mean_absolute_difference_in_changes_between_members_as_percent_of_their_mean_size": 56.9}}}, {"quantity": "the lowest unbonded minimum that was found at the opening before any hump of the way through, from above, over the free gas and the empty sheet (negative where it binds), in eV", "methods_and_checks": ["Plane-wave PAW DFT in VASP 6.6.1, on a neutral, free-standing sheet. r²SCAN+rVV10 (in TaS₂ and NbS₂, rev-vdW-DF2) relaxed the minima and paths, which the learned potential PET-MAD-S 1.6 proposed, and the other functionals are single points at its structures. Energies are static, with no zero-point terms. This kind missed four of its five marks against measurements, in r²SCAN+rVV10, one of them only for want of two rates. The barriers out of bilayer silica's cage for Ar, Kr and Xe are 1% under, 11% over and 22% over those that we infer from release temperatures on Ru (Zhong et al., Adv. Funct. Mater. 29, 1806583), so their rise from Ar to Xe is 57% too steep. Ten wells on graphene are 19% deeper in all than values scaled from graphite's, and neon's twice as deep. Three wells' heights are within 4%. Of twelve measured limits on rates through perfect sheets, ten are met, and for two we have no rate. We found no measured barrier for a known vacancy, boundary or hole, so those are unchecked. The search can miss a lower path or minimum. Eight random cases were searched again, harder and from another seed: seven gave the same within 2 meV, and one a top 16% higher. In cells 1.8 times as large, three cases on graphene and h-BN had tops and wells within 7%. The other functionals are at the main one's lattice constant, so part of their spread is strain. In graphene and h-BN, RPBE gains about 0.8 eV for each Å by which the sheet's bonds lengthen in all, which can be most of a low barrier, and rev-vdW-DF2 a third of that. On the chalcogenides that turns the relaxations' noise into up to 0.01 eV, or all of helium's well. "], "members": [{"member": "H₂", "r²SCAN+rVV10": -0.053, "HSE06+D3(BJ)": -0.073, "rev-vdW-DF2": -0.061, "RPBE+D3(0)": -0.086}, {"member": "He", "r²SCAN+rVV10": -0.013, "HSE06+D3(BJ)": -0.023, "rev-vdW-DF2": -0.023, "RPBE+D3(0)": -0.036}, {"member": "CH₄", "r²SCAN+rVV10": -0.155, "HSE06+D3(BJ)": -0.151, "rev-vdW-DF2": -0.132, "RPBE+D3(0)": -0.174}, {"member": "NH₃", "r²SCAN+rVV10": -0.35, "HSE06+D3(BJ)": -0.34, "rev-vdW-DF2": -0.31, "RPBE+D3(0)": -0.33}, {"member": "H₂O", "r²SCAN+rVV10": -0.37, "HSE06+D3(BJ)": -0.32, "rev-vdW-DF2": -0.31, "RPBE+D3(0)": -0.33}, {"member": "HF", "r²SCAN+rVV10": -0.274, "HSE06+D3(BJ)": -0.184, "rev-vdW-DF2": -0.257, "RPBE+D3(0)": -0.337}, {"member": "Ne", "r²SCAN+rVV10": -0.067, "HSE06+D3(BJ)": -0.041, "rev-vdW-DF2": -0.043, "RPBE+D3(0)": -0.058}, {"member": "CO", "r²SCAN+rVV10": -0.145, "HSE06+D3(BJ)": -0.151, "rev-vdW-DF2": -0.128, "RPBE+D3(0)": -0.16}, {"member": "N₂", "r²SCAN+rVV10": -0.125, "HSE06+D3(BJ)": -0.127, "rev-vdW-DF2": -0.112, "RPBE+D3(0)": -0.137}, {"member": "H₂S", "r²SCAN+rVV10": -0.27, "HSE06+D3(BJ)": -0.277, "rev-vdW-DF2": -0.254, "RPBE+D3(0)": -0.305}, {"member": "HCl", "r²SCAN+rVV10": -0.261, "HSE06+D3(BJ)": -0.231, "rev-vdW-DF2": -0.255, "RPBE+D3(0)": -0.324}, {"member": "Ar", "r²SCAN+rVV10": -0.121, "HSE06+D3(BJ)": -0.111, "rev-vdW-DF2": -0.104, "RPBE+D3(0)": -0.117}, {"member": "Cl₂", "r²SCAN+rVV10": -0.35, "HSE06+D3(BJ)": -0.19, "rev-vdW-DF2": -0.41, "RPBE+D3(0)": -0.45}, {"member": "Kr", "r²SCAN+rVV10": -0.148, "HSE06+D3(BJ)": -0.157, "rev-vdW-DF2": -0.129, "RPBE+D3(0)": -0.141}, {"member": "Xe", "r²SCAN+rVV10": -0.185, "HSE06+D3(BJ)": -0.219, "rev-vdW-DF2": -0.163, "RPBE+D3(0)": -0.176}], "agreement": {"margin": 0.02, "all methods": {"on_each_member's_sign": {"agree": 14, "disagree": 0, "too_close_to_tell": 1}, "on_each_pair's_order": {"agree": 78, "disagree": 7, "too_close_to_tell": 20}}, "HSE06+D3(BJ) against r²SCAN+rVV10": {"on_each_member's_sign": {"agree": 14, "disagree": 0, "too_close_to_tell": 1}, "on_each_pair's_order": {"agree": 86, "disagree": 4, "too_close_to_tell": 15}, "mean_difference": 0.0195, "mean_absolute_difference_as_percent_of_the_mean_size": 16.2, "mean_absolute_difference_in_changes_between_members_as_percent_of_their_mean_size": 37.3}, "rev-vdW-DF2 against r²SCAN+rVV10": {"on_each_member's_sign": {"agree": 14, "disagree": 0, "too_close_to_tell": 1}, "on_each_pair's_order": {"agree": 90, "disagree": 0, "too_close_to_tell": 15}, "mean_difference": 0.0131, "mean_absolute_difference_as_percent_of_the_mean_size": 12.2, "mean_absolute_difference_in_changes_between_members_as_percent_of_their_mean_size": 20.0}, "RPBE+D3(0) against r²SCAN+rVV10": {"on_each_member's_sign": {"agree": 14, "disagree": 0, "too_close_to_tell": 1}, "on_each_pair's_order": {"agree": 86, "disagree": 0, "too_close_to_tell": 19}, "mean_difference": -0.0183, "mean_absolute_difference_as_percent_of_the_mean_size": 15.7, "mean_absolute_difference_in_changes_between_members_as_percent_of_their_mean_size": 31.3}}}]}